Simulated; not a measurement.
{"formula": "Bi2Sn3S8", "space_group": "C2/m", "property": "electric field gradients and quadrupole couplings", "method": {"name": "r²SCAN+rVV10", "program": "dft", "known_error": "In our tests on 74 crystals, 83 quadrupole couplings of various elements lay typically 10% from the measured ones, and within 25% four times in five, though small ones can be far off."}, "notes": ["The gradients are for atoms at rest. Vzz is the tensor's principal value of largest size. A coupling is the size of eQVzz/h, for the isotope's tabulated quadrupole moment Q (Stone, IAEA, INDC(NDS)-0833, 2021, and for Bi arXiv:2503.19488). A site's number counts its element's sites in the structure's order. The gradients are calculated with harder PAW data than usual, which can change the gradients at elements other than Bi by about a tenth.", "Spin–orbit coupling is left out, which can move the gradients at and beside Bi and Sn. In our tests it moved some heavy elements' by next to nothing, and Bi's in Bi₂Se₃ by over half.", "The remaining notes are on the crystal's structure and ground state.", "Without spin–orbit coupling, the gap in r²SCAN+rVV10 of a compound of Pb, Bi or Po can be far wider than the real one, as it is in PbTe and Bi₂Te₃."], "caution": "Some of these results are doubtful; see the notes after them.", "structure": {"cell": {"a": 14.189, "b": 7.396, "c": 6.879, "beta": 109.14}, "sites": [["Bi", "4i", 0.2465, 0, 0.8342], ["Sn", "2a", 0, 0, 0], ["Sn", "4h", 0, 0.2629, 0.5], ["S", "4i", 0.1079, 0, 0.4242], ["S", "4i", 0.3973, 0, 0.593], ["S", "8j", 0.1205, 0.2501, 0.8791]], "relaxed_in": "r²SCAN+rVV10", "starting_structure": "a calculated one from the Alexandria database"}, "values": {"sites": {"Bi": {"Vzz_1e21_V_per_m2": -18.5, "asymmetry": 0.95, "Vzz_axis": "at 44° to its shortest bond (to S)", "isotope": "209Bi", "quadrupole_coupling_size_MHz": 189, "highest_NQR_line_MHz": 29.1}, "Sn1": {"Vzz_1e21_V_per_m2": -4.42, "asymmetry": 0.46}, "Sn2": {"Vzz_1e21_V_per_m2": 6.95, "asymmetry": 0.06}, "S1": {"Vzz_1e21_V_per_m2": -3.44, "asymmetry": 0.42, "isotope": "33S", "quadrupole_coupling_size_MHz": 5.77, "highest_NQR_line_MHz": 2.97}, "S2": {"Vzz_1e21_V_per_m2": -16.0, "asymmetry": 0.25, "isotope": "33S", "quadrupole_coupling_size_MHz": 26.8, "highest_NQR_line_MHz": 13.6}, "S3": {"Vzz_1e21_V_per_m2": -5.25, "asymmetry": 0.71, "isotope": "33S", "quadrupole_coupling_size_MHz": 8.81, "highest_NQR_line_MHz": 4.76}}}, "ground_state": {"method": "r²SCAN+rVV10", "program": "dft", "energy_above_hull_meV_per_atom": 114, "magnetic_order": "none"}, "notes_on_the_results": {"notes": ["By Löwdin's projections, Bi's p orbital along the axis of Vzz holds 0.75 electrons, and the two across it 0.70 each on average. These counts move charge from anions to cations, so they compare only between sites with like neighbours, and to about 0.03 electron. In our tests an imbalance of under 0.2 electron followed the gradient poorly.", "Where the asymmetry is near 1, Vzz's sign and axis say little."]}, "run_times": {"this_property": ["r²SCAN+rVV10 single point with electric field gradients (13 atoms, 120 k-points, 800 eV cutoff): 20 s on 16 vCPUs (AMD EPYC).", "r²SCAN+rVV10 single point (13 atoms, 120 k-points): 15 s on 16 vCPUs (AMD EPYC).", "Together these used 9.3 vCPU-minutes."]}}